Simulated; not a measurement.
{"formula": "C15H19NO3S", "space_group": "P-1", "property": "Bader charges", "method": {"name": "r²SCAN+rVV10, with Bader's analysis of the density", "program": "our DFT code", "known_error": "In our tests on over 100 crystals, our DFT code's and VASP's mean charges of an element differed by 0.01 e in the median, and by about 0.3 e at most, in perchlorates, where our DFT code's match a calculation with all the electrons."}, "notes": ["Sites are numbered by element in the order of the structure's list, and are given only where an element's atoms differ by 0.05 e or more.", "A Bader charge is not an oxidation state: in a salt it's usually smaller, and in an alloy it also counts how the atoms share the space.", "Our own script averages the atoms' charges, and gives any maximum of the density on a bond between two like atoms of a non-metal or metalloid to those atoms.", "The remaining notes are on the crystal's structure and ground state.", "In a crystal of molecules, the gap in r²SCAN+rVV10 was typically 35 to 45% narrower than by G₀W₀ in our tests."], "values": {"mean_charges_e": {"C": 0.23, "H": 0.07, "O": -1.19, "N": -1.07, "S": -0.02}, "charges_of_unlike_sites_e": {"C1": 0.5, "C2": 0.36, "C3": -0.01, "C4": -0.04, "C5": 0.0, "C6": 0.4, "C7": -0.1, "C8": 0.46, "C9": -0.11, "C10": -0.05, "C11": 0.03, "C12": 0.37, "C13": -0.03, "C14": -0.04, "C15": 1.64, "H1": 0.02, "H2": 0.02, "H3": 0.05, "H4": 0.03, "H5": 0.04, "H6": 0.03, "H7": 0.07, "H8": 0.03, "H9": 0.05, "H10": 0.09, "H11": 0.02, "H12": 0.42, "H13": 0.08, "H14": 0.05, "H15": 0.09, "H16": 0.07, "H17": 0.06, "H18": 0.03, "H19": 0.04, "O1": -1.17, "O2": -1.16, "O3": -1.24}, "mean_basin_volumes_Å3": {"C": 8.7, "H": 6.1, "O": 14.9, "N": 12.7, "S": 26.1}}, "structure": {"cell": {"a": 7.625, "b": 9.454, "c": 9.601, "alpha": 94.41, "beta": 102.05, "gamma": 97.64}, "sites": [["C", "2i", 0.0183, 0.0173, 0.1954], ["C", "2i", 0.0279, 0.2119, 0.6853], ["C", "2i", 0.0912, 0.9103, 0.2735], ["C", "2i", 0.1323, 0.1317, 0.1622], ["C", "2i", 0.139, 0.1683, 0.5766], ["C", "2i", 0.2027, 0.5438, 0.1204], ["C", "2i", 0.2199, 0.4062, 0.4804], ["C", "2i", 0.2444, 0.8877, 0.9142], ["C", "2i", 0.264, 0.5315, 0.7327], ["C", "2i", 0.2789, 0.9249, 0.3196], ["C", "2i", 0.2811, 0.3011, 0.5877], ["C", "2i", 0.2994, 0.3746, 0.7446], ["C", "2i", 0.3195, 0.1428, 0.21], ["C", "2i", 0.3938, 0.0405, 0.29], ["C", "2i", 0.4848, 0.3739, 0.8399], ["H", "2i", 0.0611, 0.7147, 0.3635], ["H", "2i", 0.0557, 0.141, 0.4682], ["H", "2i", 0.0769, 0.2114, 0.0982], ["H", "2i", 0.0714, 0.3951, 0.4531], ["H", "2i", 0.1131, 0.4886, 0.1801], ["H", "2i", 0.1202, 0.5317, 0.731], ["H", "2i", 0.1686, 0.6508, 0.1056], ["H", "2i", 0.1981, 0.7841, 0.8494], ["H", "2i", 0.2114, 0.882, 1.0192], ["H", "2i", 0.1927, 0.4818, 0.0175], ["H", "2i", 0.2026, 0.0753, 0.608], ["H", "2i", 0.2242, 0.2254, 0.869], ["H", "2i", 0.2711, 0.39, 0.3836], ["H", "2i", 0.335, 0.8436, 0.3818], ["H", "2i", 0.3439, 0.6051, 0.8234], ["H", "2i", 0.3901, 0.9157, 0.9274], ["H", "2i", 0.4056, 0.2323, 0.1825], ["H", "2i", 0.4113, 0.2744, 0.573], ["H", "2i", 0.4604, 0.9506, 0.672], ["O", "2i", 0.1657, 0.998, 0.8425], ["O", "2i", 0.3828, 0.5531, 0.2086], ["O", "2i", 0.4897, 0.6848, 0.0511], ["N", "2i", 0.1623, 0.2949, 0.8071], ["S", "2i", 0.3139, 0.5853, 0.5674]], "relaxed_in": "r²SCAN+rVV10", "starting_structure": "a measured one from the Crystallography Open Database"}, "ground_state": {"method": "r²SCAN+rVV10", "program": "our DFT code", "energy_above_hull_meV_per_atom": 178, "magnetic_order": "none"}, "notes_on_the_results": {"notes": ["The remaining notes are on the crystal's structure and ground state.", "Its volume ends 7% smaller than in the measured structure from which it began. The calculation leaves out thermal and zero-point expansion."]}, "run_times": {"this_property": ["Our DFT code, r²SCAN+rVV10 single point with Bader charges (78 atoms, 72 k-points): 72 s on 16 vCPUs (Intel Xeon)."]}}